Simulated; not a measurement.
{"formula": "SrZn2GeSi", "space_group": "I4mm", "property": "plasma frequency and Fermi velocity", "method": {"name": "r²SCAN", "program": "The DFT code and BoltzTraP2 26.3.1", "known_error": "In our tests on 28 metals, its plasma frequencies missed the measured ones by 13% in the median and were mostly too high, most of all in the magnets Fe and FeSn, at 1.7 and 2.6 times the measured."}, "notes": ["BoltzTraP2 interpolated the bands from 9666 irreducible k-points. The sums over the Fermi surface are at 300 K, without spin–orbit coupling. The plasma frequency is Drude's, unscreened. All electrons are taken to have one mean free path λ, which isn't calculated. Correlations that make electrons heavier are left out."], "structure": {"cell": {"a": 4.361, "c": 10.309}, "sites": [["Sr", "2a", 0, 0, 0], ["Zn", "4b", 0, 0.5, 0.2484], ["Ge", "2a", 0, 0, 0.3845], ["Si", "2a", 0, 0, 0.6229]], "relaxed_in": "r²SCAN", "starting_structure": "a calculated one from the Open Quantum Materials Database"}, "values": {"plasma_frequency_eV": 3.82, "rms_fermi_velocity_1e5_m_per_s": 8.59, "resistivity_times_mean_free_path_1e-16_ohm_m2": 30.0, "lowest_plasma_frequency_eV": 3.04, "highest_plasma_frequency_eV": 4.16, "resistivity_times_mean_free_path_along_best_axis_1e-16_ohm_m2": 26.4, "resistivity_times_mean_free_path_along_worst_axis_1e-16_ohm_m2": 41.5}, "ground_state": {"method": "r²SCAN", "program": "dft", "energy_above_hull_meV_per_atom": 11, "magnetic_order": "none"}, "notes_on_the_results": {"notes": ["The plasma frequency is 4.16 eV in the ab plane and 3.04 along c, with a root mean square of 3.82. On their own k-mesh, these sums have 0.15 states per eV and atom at the Fermi level.", "The resistivity times λ is 26.4 × 10⁻¹⁶ Ω m² in the ab plane and 41.5 along c, with a harmonic mean of 30.0."]}, "run_times": {"this_property": ["r²SCAN single point with band energies, 7 runs (5 atoms, 512 k-points): from 12 s (bands at 89 k-points) to 31 s (bands at 320 k-points) on 4 vCPUs (AMD EPYC), summing to 3.0 min.", "r²SCAN single point with band energies, 6 runs (5 atoms, 512 k-points): from 10 s (bands at 444 k-points) to 63 s (bands at 3,562 k-points) on 16 vCPUs, summing to 3.0 min.", "BoltzTraP2, band interpolation and Boltzmann transport, 4 runs (5 atoms, 4 bands): from 11 s (89 irreducible k-points) to 26 s (1,224 irreducible k-points) on 4 vCPUs (AMD EPYC), summing to 63 s.", "BoltzTraP2, band interpolation and Boltzmann transport, 2 runs (5 atoms, 4 bands): 70 s (3,562 irreducible k-points) and 10 min (9,666 irreducible k-points) on 32 vCPUs (AMD EPYC).", "Together these used 7.0 vCPU-hours."]}}